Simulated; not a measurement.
{"material": "monolayer antimonene on Al(100)", "family": "contacts to monolayer semiconductors", "design": {"channel": "antimonene", "contact": "Al", "face": "(100)"}, "system": "monolayer antimonene on Al(100)", "channel": "antimonene", "contact": "Al", "contact_structure": "fcc", "contact_face": "(100)", "method": "One unstrained sheet on a slab of the contact, relaxed in r²SCAN+rVV10 by our DFT code, with 0.1 eV of Gaussian smearing, from a structure that the learned potential PET-MAD had chosen and relaxed. The Fermi level and the electrostatic potential are from r²SCAN+rVV10 single points in our DFT code. The work of separation is from r²SCAN+rVV10 single points on the whole and its two parts, in our DFT code. The free sheet's HSE06 band edges, from our DFT code, with corrections for spin–orbit coupling and the k-mesh from r²SCAN+rVV10 in VASP 6.6.1 (our patched build), are placed by the electrostatic potential at the sheet's innermost atoms. The values are the cells' weighted mean. The sheet can shift the work function even of this contact's underside, so that is taken from a single point on each bare slab, with the contact's atoms left in place, in r²SCAN+rVV10 in our DFT code. The change in the vacuum level is counted from that bare underside too, so it includes any change that the sheet makes by moving the contact's top atoms.", "check_against_measurements": {"summary": "Against published spectra of 18 monolayers on clean conductors (such as those of Bruix et al.), hole barriers were 0.20 eV off (root mean square, and 0.64 at worst), and the change from one channel to another 0.13 eV off, while three monolayer transistors' electron barriers (Xing et al. and Liu et al.) were 0.16 to 0.63 eV under the calculated ones. The change from one contact to another is much less sure: in those spectra it was 0.23 eV off, no better than predicting no change (0.20), and in devices, mostly of thicker flakes that were calculated as one sheet, it was 0.34 eV off against 0.42, a gain that rests on one laboratory's series, with only 5 of 14 large calculated changes measured at half their size or more. One more measured contact gave no result, as its relaxation didn't settle. A later comparison, with one spectrum each of MoSSe, WSSe, PtTe₂, phosphorene, arsenene and PbI₂ (such as that of Sakano et al.), was worse: their hole barriers were 0.38 eV off (0.73 for phosphorene), and a change of channel 0.41 eV, against 0.73 for predicting none. Beyond those, only the dichalcogenides of Mo and W, PtSe₂, InSe and GaSe were compared. The other properties, the metallic compounds and most of the other contacts weren't.", "properties": {"electron barrier": {"bar": "missed, with an error of 0.23 eV in a change of contact in spectra, against 0.20 for predicting no change, though it met the bar in devices and, over all the spectra, for a change of channel", "least_change_taken_as_resolved": "0.45 eV"}, "hole barrier": {"bar": "missed, with an error of 0.23 eV in a change of contact in spectra, against 0.20 for predicting no change, though it met the bar in devices and, over all the spectra, for a change of channel", "least_change_taken_as_resolved": "0.45 eV"}}, "failed": {"a barrier's change between two contacts, against spectra": "an error in a change of 0.23 eV, against a bar of 0.40 and 0.20 for predicting no change, though it beat that against devices"}}, "limits": "This is an ideal, clean and static contact to an undoped sheet, unlike a metal that is evaporated straight onto one. The free sheet's edges are moved rigidly, which leaves out the contact's screening of the gap and the mixing of their states. Barriers read from transistors can be far lower. Only pure Fe, Co and Ni have spin, and no charge density wave is looked for, though a contact's free top layer can relax into one. A thin slab's work function and the change in its vacuum level swing with its thickness, and the sheet can settle differently on each slab. Here the two slabs' changes are 0.08 eV apart (1.8% of the work function).", "definitions": "The electron barrier is the sheet's conduction edge less the Fermi level, and the hole barrier the Fermi level less its valence edge. The spacing is between the two facing planes of atoms. The work of separation parts the two without letting either relax.", "free_sheet": {"structure": "buckled honeycomb", "lattice_A": [4.071, 4.071], "ionisation_energy_eV": 4.9, "electron_affinity_eV": 3.431}, "values": {"electron_barrier_eV": 0.804, "hole_barrier_eV": 0.665, "work_function_of_slab_underside_eV": 4.36, "vacuum_level_change_on_adding_sheet_eV": -0.064, "rigid_work_of_separation_J_per_m2": 0.55, "spacing_between_outer_planes_A": 2.648}, "cells": [{"contact_thickness": "5 planes", "contact_strains": [0.0205, -0.018], "area_A2": 71.75, "weight": 0.5, "values": {"electron_barrier_eV": 0.811, "hole_barrier_eV": 0.658, "work_function_of_slab_underside_eV": 4.406, "vacuum_level_change_on_adding_sheet_eV": -0.103, "rigid_work_of_separation_J_per_m2": 0.558, "spacing_between_outer_planes_A": 2.621}, "largest_force_eV_per_A": 0.033, "structure_from_learned_potential": {"cell_A": [[4.071, 0.0, 0.0], [-2.035, 17.626, 0.0], [0.0, 0.0, 26.341]], "symbols": ["Sb", "Sb", "Sb", "Sb", "Sb", "Sb", "Sb", "Sb", "Sb", "Sb", "Al", "Al", "Al", "Al", "Al", "Al", "Al", "Al", "Al", "Al", "Al", "Al", "Al", "Al", "Al", "Al", "Al", "Al", "Al", "Al", "Al", "Al", "Al", "Al", "Al", "Al", "Al", "Al", "Al", "Al", "Al", "Al", "Al", "Al", "Al", "Al", "Al", "Al", "Al", "Al", "Al", "Al", "Al", "Al", "Al"], "positions_A": [[1.039, 6.981, 17.642], [3.035, 8.211, 19.312], [3.233, 10.566, 17.611], [5.316, 11.765, 19.305], [0.904, 14.123, 17.63], [2.883, 15.332, 19.325], [3.351, 17.599, 17.525], [5.413, 18.668, 19.341], [1.076, 21.037, 17.664], [3.123, 22.25, 19.334], [1.999, 1.963, 15.121], [-0.097, -0.001, 15.04], [2.098, 5.854, 15.092], [0.065, 3.94, 15.05], [1.978, 9.754, 15.085], [-0.035, 7.847, 15.053], [2.11, 13.687, 15.07], [0.031, 11.765, 15.061], [-0.004, 15.669, 15.093], [0.0, 1.958, 13.082], [0.0, 17.626, 13.082], [0.0, 5.875, 13.082], [2.035, 3.917, 13.082], [0.0, 9.792, 13.082], [2.035, 7.834, 13.082], [0.0, 13.709, 13.082], [2.035, 11.751, 13.082], [2.035, 15.668, 13.082], [2.035, 1.958, 11.061], [0.0, 0.0, 11.061], [2.035, 5.875, 11.061], [0.0, 3.917, 11.061], [2.035, 9.792, 11.061], [0.0, 7.834, 11.061], [2.035, 13.709, 11.061], [0.0, 11.751, 11.061], [0.0, 15.668, 11.061], [0.0, 1.958, 9.031], [0.0, 17.626, 9.031], [0.0, 5.875, 9.031], [2.035, 3.917, 9.031], [0.0, 9.792, 9.031], [2.035, 7.834, 9.031], [0.0, 13.709, 9.031], [2.035, 11.751, 9.031], [2.035, 15.668, 9.031], [2.035, 1.958, 7.0], [-2.035, 17.626, 7.0], [2.035, 5.875, 7.0], [0.0, 3.917, 7.0], [2.035, 9.792, 7.0], [0.0, 7.834, 7.0], [2.035, 13.709, 7.0], [0.0, 11.751, 7.0], [0.0, 15.668, 7.0]]}, "structure_after_dft": {"cell_A": [[4.071, 0.0, 0.0], [-2.035, 17.626, 0.0], [0.0, 0.0, 26.341]], "symbols": ["Sb", "Sb", "Sb", "Sb", "Sb", "Sb", "Sb", "Sb", "Sb", "Sb", "Al", "Al", "Al", "Al", "Al", "Al", "Al", "Al", "Al", "Al", "Al", "Al", "Al", "Al", "Al", "Al", "Al", "Al", "Al", "Al", "Al", "Al", "Al", "Al", "Al", "Al", "Al", "Al", "Al", "Al", "Al", "Al", "Al", "Al", "Al", "Al", "Al", "Al", "Al", "Al", "Al", "Al", "Al", "Al", "Al"], "positions_A": [[1.062, 7.009, 17.672], [3.07, 8.197, 19.335], [3.17, 10.568, 17.689], [5.239, 11.716, 19.382], [1.031, 14.094, 17.765], [3.039, 15.263, 19.434], [3.19, 17.581, 17.719], [5.239, 18.756, 19.397], [1.06, 21.09, 17.714], [3.104, 22.292, 19.357], [2.008, 1.949, 15.106], [-0.078, -0.004, 15.086], [2.09, 5.852, 15.095], [0.07, 3.931, 15.072], [1.972, 9.765, 15.096], [-0.053, 7.856, 15.071], [2.112, 13.689, 15.102], [0.041, 11.774, 15.086], [-0.008, 15.676, 15.109], [0.0, 1.958, 13.074], [0.0, 17.626, 13.074], [0.0, 5.875, 13.074], [2.035, 3.917, 13.074], [0.0, 9.792, 13.074], [2.035, 7.834, 13.074], [0.0, 13.709, 13.074], [2.035, 11.751, 13.074], [2.035, 15.668, 13.074], [2.035, 1.958, 11.035], [0.0, 0.0, 11.035], [2.035, 5.875, 11.035], [0.0, 3.917, 11.035], [2.035, 9.792, 11.035], [0.0, 7.834, 11.035], [2.035, 13.709, 11.035], [0.0, 11.751, 11.035], [0.0, 15.668, 11.035], [0.0, 1.958, 8.997], [0.0, 17.626, 8.997], [0.0, 5.875, 8.997], [2.035, 3.917, 8.997], [0.0, 9.792, 8.997], [2.035, 7.834, 8.997], [0.0, 13.709, 8.997], [2.035, 11.751, 8.997], [2.035, 15.668, 8.997], [2.035, 1.958, 6.961], [-2.035, 17.626, 6.961], [2.035, 5.875, 6.961], [0.0, 3.917, 6.961], [2.035, 9.792, 6.961], [0.0, 7.834, 6.961], [2.035, 13.709, 6.961], [0.0, 11.751, 6.961], [0.0, 15.668, 6.961]]}}, {"contact_thickness": "6 planes", "contact_strains": [0.0205, -0.018], "area_A2": 71.75, "weight": 0.5, "values": {"electron_barrier_eV": 0.798, "hole_barrier_eV": 0.672, "work_function_of_slab_underside_eV": 4.313, "vacuum_level_change_on_adding_sheet_eV": -0.025, "rigid_work_of_separation_J_per_m2": 0.542, "spacing_between_outer_planes_A": 2.674}, "largest_force_eV_per_A": 0.008, "structure_from_learned_potential": {"cell_A": [[4.071, 0.0, 0.0], [-2.035, 17.626, 0.0], [0.0, 0.0, 28.336]], "symbols": ["Sb", "Sb", "Sb", "Sb", "Sb", "Sb", "Sb", "Sb", "Sb", "Sb", "Al", "Al", "Al", "Al", "Al", "Al", "Al", "Al", "Al", "Al", "Al", "Al", "Al", "Al", "Al", "Al", "Al", "Al", "Al", "Al", "Al", "Al", "Al", "Al", "Al", "Al", "Al", "Al", "Al", "Al", "Al", "Al", "Al", "Al", "Al", "Al", "Al", "Al", "Al", "Al", "Al", "Al", "Al", "Al", "Al", "Al", "Al", "Al", "Al", "Al", "Al", "Al", "Al", "Al"], "positions_A": [[1.032, 6.988, 19.642], [3.028, 8.22, 21.309], [3.221, 10.578, 19.613], [5.304, 11.778, 21.305], [0.897, 14.133, 19.626], [2.877, 15.34, 21.321], [3.345, 17.61, 19.523], [5.407, 18.682, 21.335], [1.069, 21.051, 19.662], [3.115, 22.258, 21.336], [2.0, 1.964, 17.114], [-0.098, -0.002, 17.032], [2.097, 5.854, 17.086], [0.067, 3.94, 17.044], [1.976, 9.754, 17.079], [-0.038, 7.848, 17.045], [2.111, 13.686, 17.064], [0.032, 11.765, 17.055], [-0.005, 15.67, 17.086], [0.0, 1.958, 15.078], [0.0, 17.626, 15.078], [0.0, 5.875, 15.078], [2.035, 3.917, 15.078], [0.0, 9.792, 15.078], [2.035, 7.834, 15.078], [0.0, 13.709, 15.078], [2.035, 11.751, 15.078], [2.035, 15.668, 15.078], [2.035, 1.958, 13.074], [0.0, 0.0, 13.074], [2.035, 5.875, 13.074], [0.0, 3.917, 13.074], [2.035, 9.792, 13.074], [0.0, 7.834, 13.074], [2.035, 13.709, 13.074], [0.0, 11.751, 13.074], [0.0, 15.668, 13.074], [0.0, 1.958, 11.049], [0.0, 17.626, 11.049], [0.0, 5.875, 11.049], [2.035, 3.917, 11.049], [0.0, 9.792, 11.049], [2.035, 7.834, 11.049], [0.0, 13.709, 11.049], [2.035, 11.751, 11.049], [2.035, 15.668, 11.049], [2.035, 1.958, 9.031], [-2.035, 17.626, 9.031], [2.035, 5.875, 9.031], [0.0, 3.917, 9.031], [2.035, 9.792, 9.031], [0.0, 7.834, 9.031], [2.035, 13.709, 9.031], [0.0, 11.751, 9.031], [0.0, 15.668, 9.031], [0.0, 1.958, 7.0], [2.035, 0.0, 7.0], [0.0, 5.875, 7.0], [2.035, 3.917, 7.0], [0.0, 9.792, 7.0], [2.035, 7.834, 7.0], [0.0, 13.709, 7.0], [2.035, 11.751, 7.0], [2.035, 15.668, 7.0]]}, "structure_after_dft": {"cell_A": [[4.071, 0.0, 0.0], [-2.035, 17.626, 0.0], [0.0, 0.0, 28.336]], "symbols": ["Sb", "Sb", "Sb", "Sb", "Sb", "Sb", "Sb", "Sb", "Sb", "Sb", "Al", "Al", "Al", "Al", "Al", "Al", "Al", "Al", "Al", "Al", "Al", "Al", "Al", "Al", "Al", "Al", "Al", "Al", "Al", "Al", "Al", "Al", "Al", "Al", "Al", "Al", "Al", "Al", "Al", "Al", "Al", "Al", "Al", "Al", "Al", "Al", "Al", "Al", "Al", "Al", "Al", "Al", "Al", "Al", "Al", "Al", "Al", "Al", "Al", "Al", "Al", "Al", "Al", "Al"], "positions_A": [[1.083, 7.019, 19.722], [3.099, 8.203, 21.384], [3.162, 10.566, 19.725], [5.225, 11.724, 21.406], [1.054, 14.099, 19.788], [3.067, 15.267, 21.45], [3.181, 17.6, 19.757], [5.228, 18.761, 21.438], [1.088, 21.111, 19.783], [3.126, 22.314, 21.422], [2.013, 1.958, 17.088], [-0.061, -0.002, 17.08], [2.082, 5.856, 17.086], [0.05, 3.931, 17.077], [1.981, 9.768, 17.086], [-0.04, 7.853, 17.066], [2.095, 13.692, 17.089], [0.024, 11.77, 17.07], [-0.001, 15.675, 17.083], [0.0, 1.958, 15.071], [0.0, 17.626, 15.071], [0.0, 5.875, 15.071], [2.035, 3.917, 15.071], [0.0, 9.792, 15.071], [2.035, 7.834, 15.071], [0.0, 13.709, 15.071], [2.035, 11.751, 15.071], [2.035, 15.668, 15.071], [2.035, 1.958, 13.042], [0.0, 0.0, 13.042], [2.035, 5.875, 13.042], [0.0, 3.917, 13.042], [2.035, 9.792, 13.042], [0.0, 7.834, 13.042], [2.035, 13.709, 13.042], [0.0, 11.751, 13.042], [0.0, 15.668, 13.042], [0.0, 1.958, 11.017], [0.0, 17.626, 11.017], [0.0, 5.875, 11.017], [2.035, 3.917, 11.017], [0.0, 9.792, 11.017], [2.035, 7.834, 11.017], [0.0, 13.709, 11.017], [2.035, 11.751, 11.017], [2.035, 15.668, 11.017], [2.035, 1.958, 8.992], [-2.035, 17.626, 8.992], [2.035, 5.875, 8.992], [0.0, 3.917, 8.992], [2.035, 9.792, 8.992], [0.0, 7.834, 8.992], [2.035, 13.709, 8.992], [0.0, 11.751, 8.992], [0.0, 15.668, 8.992], [0.0, 1.958, 6.965], [2.035, 0.0, 6.965], [0.0, 5.875, 6.965], [2.035, 3.917, 6.965], [0.0, 9.792, 6.965], [2.035, 7.834, 6.965], [0.0, 13.709, 6.965], [2.035, 11.751, 6.965], [2.035, 15.668, 6.965]]}}], "run_times": ["starting structure from the learned potential PET-MAD, 2 runs (55 to 64 atoms): 46 to 56 s each on 16 vCPUs (AMD EPYC).", "r²SCAN+rVV10 relaxation in our DFT code, 2 runs (55 to 64 atoms): 175 to 196 s each on 16 vCPUs (AMD EPYC).", "r²SCAN+rVV10 single point in our DFT code, 2 runs (55 to 64 atoms): 60 to 76 s each on 16 vCPUs (AMD EPYC).", "r²SCAN+rVV10 single points on the whole and its two parts in our DFT code, 2 runs (55 to 64 atoms): 74 to 89 s each on 16 vCPUs (AMD EPYC).", "single point in r²SCAN+rVV10, in our DFT code (45 atoms): 24 s on 8 vCPUs (AMD EPYC).", "single point in r²SCAN+rVV10, in our DFT code (54 atoms): 18 s on 16 vCPUs (AMD EPYC)."]}